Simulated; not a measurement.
{"formula": "C26H14F4I2N6", "space_group": "P-1", "property": "relaxed structure and formation energy", "method": {"name": "r²SCAN+rVV10", "program": "dft", "known_error": "On molecular and organic crystals with hydrogen in our tests, none with a Hubbard U, it put 14 formation energies 0.1 eV per atom below their measured enthalpies, and made volumes 5% too small, on average. Its competing phases and elements may have used any of our builds. Put on one zero, their energies agreed within 0.13 meV per atom in nine of ten, but about one magnetic run in fifty ended in another state."}, "notes": ["The values with spin–orbit coupling rest on a further run, with no atom moved. All the others leave it out.", "The hull is built from a list of measured and predicted phases of these elements, in the same method. Most of those were relaxed by a learned potential and then loosely by DFT, which in a few left the potential's cell as it was.", "The formation energy leaves out zero-point energy, which matters with so much hydrogen.", "The cohesive energy is relative to free atoms, and not to free molecules.", "An organic compound can lie far above the hull and still keep, since its bonds change only over high barriers.", "The groups are judged by their atoms' distances, and leave out bonds to metals.", "A label such as C1 counts that element's sites, in the structure's order.", "The formation energy is relative to graphite, H₂ molecules, N₂ molecules, solid I₂ and F₂ molecules.", "Our list of phases has no other structure of this formula, so none was compared.", "In a crystal of molecules, the gap in r²SCAN+rVV10 was typically 35 to 45% narrower than by G₀W₀ in our tests."], "values": {"formation_energy_eV_per_atom": -0.059, "energy_above_hull_meV_per_atom": 367, "cohesive_energy_eV_per_atom": 5.22, "band_gap_eV": 3.01, "gap_is_direct": false, "least_direct_gap_eV": 3.02, "density_g_per_cm3": 2.09, "volume_Å3_per_atom": 11.32, "magnetic_order": "none", "formation_energy_with_spin_orbit_eV_per_atom": -0.058, "band_gap_with_spin_orbit_eV": 3.01, "least_direct_gap_with_spin_orbit_eV": 3.02, "covalent_groups_of_non_metals_per_formula_unit": {"C10H7N3": 2, "C6F4I2": 1}, "dimensions_of_bonding": 0, "is_polar": false, "nearest_neighbours_Å": {"C–H": 1.08, "N–N": 1.31, "C–F": 1.34, "C–N": 1.34, "C–C": 1.36, "C–I": 2.09}, "neighbours": {"C1 and C4": "1 N at 1.37 to 1.39 Å and 2 C at 1.39 to 1.41 Å", "C2, C7, C8, C10, C12 and C13": "1 H at 1.08 to 1.09 Å and 2 C at 1.36 to 1.43 Å (C–C–C 119 to 121°)", "C3 and C11": "1 F at 1.34 Å and 2 C at 1.39 Å", "C5": "3 C (2 at 1.41 and 1 at 1.43 Å)", "C6": "2 C at 1.39 Å (117° apart) and 1 I at 2.09 Å", "C9": "1 H at 1.08 Å, 1 N at 1.34 Å and 1 C at 1.39 Å (N–C–C 108°)", "H1, H2, H3, H4, H5, H6 and H7": "1 C at 1.08 to 1.09 Å", "N1": "1 N at 1.35 Å and 2 C at 1.37 and 1.39 Å", "N2": "1 N at 1.31 Å and 1 C at 1.34 Å (N–N–C 111°)", "N3": "2 N at 1.31 and 1.35 Å (106° apart)", "I": "1 C at 2.09 Å", "F1 and F2": "1 C at 1.34 Å"}, "lowest_mixture_of_other_formulas": [{"formula": "C", "share_of_atoms": 0.5}, {"formula": "NH4HF2", "space_group": "Pmna", "share_of_atoms": 0.308, "formation_energy_eV_per_atom": -1.183, "structure_is_from": "the Materials Project"}, {"formula": "NH4I3", "space_group": "Pnma", "share_of_atoms": 0.077, "formation_energy_eV_per_atom": -0.387, "structure_is_from": "the Materials Project"}, {"formula": "N2", "space_group": "P4_2/mnm", "share_of_atoms": 0.058, "formation_energy_eV_per_atom": -0.047, "structure_is_from": "the Materials Project"}, {"formula": "NH4I", "space_group": "P4/nmm", "share_of_atoms": 0.058, "formation_energy_eV_per_atom": -0.499, "structure_is_from": "the Materials Project"}], "energy_above_that_mixture_meV_per_atom": 367}, "structure": {"cell": {"a": 6.591, "b": 9.561, "c": 10.487, "alpha": 64.39, "beta": 81, "gamma": 87.27}, "sites": [["C", "2i", 0.0349, 0.215, 0.4981], ["C", "2i", 0.0507, 0.5326, 0.1654], ["C", "2i", 0.0621, 0.1011, 0.0481], ["C", "2i", 0.0981, 0.3511, 0.6383], ["C", "2i", 0.1121, 0.6722, 0.3015], ["C", "2i", 0.1391, 0.9556, 0.9075], ["C", "2i", 0.157, 0.4876, 0.7741], ["C", "2i", 0.1758, 0.8055, 0.4434], ["C", "2i", 0.1643, 0.1778, 0.4002], ["C", "2i", 0.1831, 0.6114, 0.2025], ["C", "2i", 0.1983, 0.0581, 0.9572], ["C", "2i", 0.2324, 0.431, 0.6754], ["C", "2i", 0.2459, 0.7516, 0.3447], ["H", "2i", 0.1079, 0.4849, 0.0901], ["H", "2i", 0.1287, 0.1194, 0.3385], ["H", "2i", 0.2601, 0.5514, 0.802], ["H", "2i", 0.2776, 0.8609, 0.4801], ["H", "2i", 0.3443, 0.6275, 0.1564], ["H", "2i", 0.391, 0.4516, 0.6247], ["H", "2i", 0.4065, 0.7658, 0.299], ["N", "2i", 0.1631, 0.2912, 0.5398], ["N", "2i", 0.3549, 0.2303, 0.389], ["N", "2i", 0.3577, 0.3002, 0.4725], ["I", "2i", 0.3454, 0.8799, 0.7782], ["F", "2i", 0.1294, 0.2007, 0.0916], ["F", "2i", 0.3889, 0.1191, 0.9178]], "relaxed_in": "r²SCAN+rVV10", "before_relaxation": {"source": "a measured one from the Crystallography Open Database", "space_group": "P-1", "cell": {"a": 6.691, "b": 9.568, "c": 10.618, "alpha": 64.95, "beta": 79.73, "gamma": 87.33}, "sites": [["C", "2i", 0.0421, 0.2186, 0.4991], ["C", "2i", 0.0514, 0.5335, 0.1641], ["C", "2i", 0.0624, 0.0985, 0.0491], ["C", "2i", 0.0989, 0.3522, 0.6409], ["C", "2i", 0.1081, 0.6709, 0.3003], ["C", "2i", 0.1359, 0.9565, 0.9064], ["C", "2i", 0.1527, 0.4869, 0.7762], ["C", "2i", 0.1678, 0.8012, 0.443], ["C", "2i", 0.1716, 0.1814, 0.4022], ["C", "2i", 0.1803, 0.6118, 0.201], ["C", "2i", 0.1955, 0.0565, 0.9568], ["C", "2i", 0.2302, 0.4309, 0.6776], ["C", "2i", 0.2386, 0.7488, 0.3446], ["H", "2i", 0.1026, 0.4933, 0.0973], ["H", "2i", 0.134, 0.1288, 0.3511], ["H", "2i", 0.2406, 0.5402, 0.8034], ["H", "2i", 0.2569, 0.8507, 0.473], ["H", "2i", 0.3199, 0.6259, 0.1588], ["H", "2i", 0.37, 0.4459, 0.636], ["H", "2i", 0.3787, 0.7639, 0.3037], ["N", "2i", 0.1663, 0.2925, 0.5421], ["N", "2i", 0.3602, 0.2323, 0.3922], ["N", "2i", 0.3598, 0.3008, 0.4767], ["I", "2i", 0.3383, 0.8827, 0.7758], ["F", "2i", 0.1302, 0.1954, 0.0943], ["F", "2i", 0.3853, 0.1156, 0.9172]]}}, "measured": ["Measured at 120 K: a = 6.691 Å, b = 9.568 Å, c = 10.618 Å, α = 64.95°, β = 79.73° and γ = 87.33° (Perera et al., CrystEngComm, 2016; COD 7226925). The relaxed volume is 2.8% smaller. In the measured cell, the relaxed fractional coordinates put every atom but H within 0.08 Å of its measured place, and every H within 0.22 Å. A measured place of H is often rough, above all where it was found with X-rays, which hardly see H and put it too near the atom that it is bonded to."], "notes_on_the_results": {"notes": ["DFT reaches this structure both by itself and after a learned potential has taken the relaxation's first steps. No distortion of lower symmetry was looked for, except any that an order of spins or orbitals brings, so the crystal may be unstable against one.", "The strongest bonds, judged by their lengths, form separate C₁₀H₇N₃ and C₆I₂F₄ groups, and the shortest contact between those is H–F at 2.28 Å. Between atoms other than H it is F–F at 2.72 Å.", "No moments survive from a start with parallel spins.", "The band gap is indirect, from the zone-boundary point k = (0, 0.5, 0) to Γ. The least direct gap lies at Γ. Here k is in the reciprocal axes of the conventional cell."]}, "run_times": {"relaxation_and_ground_state": ["The learned potential PET-MAD, first guess at the structure, which DFT may not use (52 atoms): 27 s on 4 vCPUs (AMD EPYC).", "r²SCAN+rVV10 single point, 3 runs (52 atoms): from 6 s (12 k-points) to 22 s (18 k-points, spin-polarised) on 16 vCPUs, summing to 42 s.", "r²SCAN+rVV10 relaxation, 4 runs (52 atoms): from 21 s (24 k-points, 2 steps) to 56 s (18 k-points, 14 steps) on 16 vCPUs (Intel Xeon), summing to 2.1 min.", "r²SCAN+rVV10 single point with band energies, 2 runs (52 atoms, 24 k-points): 17 s (bands at 15 k-points) and 24 s (bands at 52 k-points) on 16 vCPUs (Intel Xeon).", "r²SCAN+rVV10+SOC single point with band energies (52 atoms, 12 k-points, bands at 14 k-points): 19 s on 16 vCPUs (AMD EPYC).", "Together these used 63 vCPU-minutes."]}}